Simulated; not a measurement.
{"material": "amorphous SiO₂/largely crystalline HfO₂ with an oxide layer of 50% Tb and 50% W", "family": "dipole layers between amorphous silica and largely crystalline hafnia", "design": {"dopant": "W", "codopant": "Tb", "share": 50}, "added_cations_1e14_per_cm2": {"Tb": 3.63, "W": 3.63}, "method": "Learned potentials made this structure. NEP89 quenched the two films, and PET-MAD relaxed them, and then, with every mass set to 25 u, melted the middle of the stack at 5000 K, held it at 3200 K for 4.5 ps, cooled it to 1400 K in 9 ps and then to 100 K, and relaxed it. r²SCAN in our DFT code at 500 eV (PAW, Γ point, dipole correction) then relaxed it for up to 12 steps, towards 0.12 eV/Å. Atoms tagged 0 stayed where the potentials put them, and those tagged 2 moved as one body. The undoped stacks' and crystalline oxides' values were calculated beforehand in our DFT code, with the same PAW files. A threshold shift is the vacuum step of a blank, which is the same stack with a layer of HfO₂, less this stack's. The learned potential is poor for open 4f shells, so it melted Y in place of Tb, and only the DFT relaxation tells the two apart. There Tb is trivalent, with its 4f electrons held in the core, so their levels are left out of the gap.", "check_against_measurements": "This method missed its check: for six elements, differences between mean shifts were 0.32 V off, where 0.25 was allowed and predicting no change gives 0.44. That supports a large change's direction, and not its size. The other quantities are unchecked. No measured shift was compared for Tb. No measured shift was compared for W.", "limits": "There is no silicon channel, gate metal or fixed charge, and the layer was put at the interface by hand. The potentials have no explicit long-range electrostatics. PET-MAD's energies favour large dipoles more than r²SCAN's do, so it probably exaggerates differences between layers. The slab's free faces can set its gap. The melt's height is fixed by an assumed volume for each oxide, which the added thickness mostly repeats.", "note": "This is one small glass. Its step scatters from glass to glass by 0.6 to 1.2 V, depending on the layer, so only the mean of many is a prediction. A state's shares are as our DFT code divides it among the atoms, and another division would give other shares.", "caution": "Some of these results are doubtful; see the notes after them.", "zero_of_the_shifts": "The blank only adds HfO₂ to HfO₂, which should shift nothing, yet its vacuum step lies 0.26 ± 0.05 V from that of the stack with no layer, for an unknown cause. So the zero of these shifts is unsure by about that much, and those from the blank were mostly more negative than the measured ones. This layer's mean shift is negative from the blank and positive from the stack with no layer, so the calculation doesn't show which way it moves a threshold.", "threshold_shift_of_all_cells_V": {"mean": -0.208, "standard_error": 0.063, "cells": 125, "mean_from_the_stack_with_no_layer": 0.048}, "r2SCAN": {"vacuum_step_hafnia_less_silica_eV": -0.563, "slab_gap_eV": 3.818, "highest_filled_state_shares": {"Si": 0.02, "O": 0.95, "Hf": 0.0, "Tb": 0.02, "W": 0.0}, "lowest_empty_state_shares": {"Si": 0.01, "O": 0.42, "Hf": 0.03, "Tb": 0.03, "W": 0.51}, "threshold_shift_V": -0.965, "largest_force_left_eV_per_angstrom": 0.036, "dopants": {"Tb": {"effective_coordination_number": 5.15, "oxygen_bond_angstrom": 2.25, "share_of_its_oxygens_on_Si": 0.19, "share_of_its_oxygens_on_Hf": 0.43}, "W": {"effective_coordination_number": 3.92, "oxygen_bond_angstrom": 1.772, "share_of_its_oxygens_on_Si": 0.06, "share_of_its_oxygens_on_Hf": 0.31}}, "Si_O_Si_bridges": 45, "oxygens_on_one_Si": 6, "O_O_bonds": 0}, "structure_from_the_learned_potentials": {"cell_angstrom": [10.5, 10.5, 30.0], "elements": "Si O O O O O O O O O Si O Si O O Si Si Si O O O O Si O O O O O Si O O Si O O O Si Si O O O O O O O O Si O Si O O Si Si Si O Si Si Si Si O O Si O O Si O O O Si O O Si O O O Hf Hf Hf O O Hf Hf O O O O Hf O O O Hf O O Hf O O O Hf O O Hf Hf Hf O Hf O O O O Hf O Hf O O O Hf Hf O O O O Hf O Hf O Hf O O O O Hf O O O O O O O Hf O O O O Hf Hf O O O Tb O Tb W O O O O W O O W O O Tb W O O O O Tb O O", "tags": "10111111100010110000100100100100111111000100100010111111100011001100011121121111111122221112121212122121122122222111212221212212122211211121122211111111111111111111111111", "positions_angstrom": [[6.785, 4.264, 11.552], [1.604, 3.578, 8.542], [9.017, 1.656, 9.459], [2.499, 2.964, 10.931], [7.628, 5.62, 11.999], [8.14, 9.696, 9.747], [7.009, 0.201, 11.956], [5.894, 4.63, 10.24], [5.532, 9.29, 10.354], [5.848, 6.997, 8.904], [1.526, 3.075, 7.008], [8.261, 9.441, 5.277], [9.279, 2.451, 10.82], [1.726, 1.472, 6.943], [9.826, 6.973, 11.894], [0.529, 7.988, 11.564], [8.939, 3.014, 5.924], [4.393, 4.19, 6.95], [9.164, 0.213, 7.4], [5.529, 4.785, 5.892], [3.985, 0.924, 10.365], [5.599, 0.946, 6.106], [9.341, 0.075, 5.783], [0.243, 9.428, 12.259], [7.541, 5.536, 7.462], [2.897, 3.779, 6.345], [4.41, 2.104, 12.652], [0.413, 10.182, 5.521], [8.28, 0.438, 8.721], [1.954, 7.438, 12.051], [4.138, 5.215, 8.183], [7.196, 8.347, 5.91], [10.372, 3.594, 10.538], [7.467, 8.151, 11.702], [0.914, 0.239, 10.06], [0.663, 0.387, 11.686], [1.457, 9.367, 9.359], [6.075, 4.004, 12.97], [1.435, 9.415, 7.761], [3.192, 10.084, 5.873], [8.231, 4.339, 5.22], [9.933, 1.429, 11.915], [5.116, 2.912, 7.646], [6.744, 0.899, 8.436], [8.371, 6.698, 9.668], [7.1, 5.345, 5.902], [7.702, 2.66, 6.947], [7.386, 6.855, 8.405], [2.959, 9.073, 9.882], [7.171, 6.848, 5.222], [1.418, 3.832, 10.119], [4.946, 5.769, 9.495], [3.283, 1.714, 11.606], [7.875, 3.108, 11.282], [4.262, 10.0, 9.682], [8.36, 6.867, 11.271], [7.017, 9.465, 10.883], [1.708, 10.411, 6.504], [7.702, 8.119, 7.439], [9.097, 1.572, 5.132], [3.648, 5.827, 14.363], [3.112, 5.296, 12.887], [4.488, 10.1, 8.102], [6.295, 1.896, 7.244], [0.538, 8.176, 9.94], [2.086, 0.835, 12.312], [5.653, 8.899, 5.927], [4.717, 10.113, 6.493], [10.487, 3.394, 6.434], [1.695, 5.355, 10.549], [2.72, 6.101, 11.554], [4.024, 6.401, 10.641], [4.669, 5.986, 24.868], [1.382, 7.992, 18.946], [5.048, 2.922, 14.409], [6.108, 9.489, 23.342], [5.194, 2.489, 19.326], [3.598, 5.779, 17.882], [7.239, 9.715, 17.114], [0.137, 2.277, 18.965], [4.909, 5.722, 19.496], [9.059, 3.376, 19.673], [9.429, 0.741, 19.973], [6.482, 4.346, 19.091], [2.227, 5.988, 24.817], [0.857, 2.488, 23.336], [9.92, 9.487, 24.868], [4.993, 0.738, 23.05], [8.694, 8.656, 19.531], [10.458, 9.486, 19.227], [0.889, 9.409, 21.229], [10.242, 7.738, 23.054], [7.526, 7.656, 20.725], [4.994, 7.736, 23.055], [7.166, 7.023, 16.213], [10.243, 4.238, 23.052], [2.508, 0.415, 20.799], [2.227, 2.488, 24.81], [3.479, 6.257, 20.686], [8.773, 4.236, 24.445], [6.11, 2.487, 23.346], [2.133, 4.373, 20.73], [9.92, 5.987, 24.868], [2.158, 7.735, 20.765], [6.645, 9.54, 21.169], [4.993, 4.236, 23.054], [2.269, 0.735, 22.854], [6.574, 2.504, 21.179], [0.858, 5.988, 23.342], [2.227, 9.491, 24.815], [3.521, 4.235, 24.442], [7.478, 2.49, 24.824], [7.521, 4.233, 22.861], [10.467, 9.742, 17.297], [7.791, 4.415, 20.753], [2.848, 4.035, 17.159], [7.521, 0.743, 22.861], [4.408, 2.876, 17.533], [7.52, 7.737, 22.86], [4.668, 9.486, 24.865], [3.521, 0.736, 24.44], [1.231, 2.549, 21.116], [6.107, 5.986, 23.344], [8.746, 6.098, 20.756], [3.522, 7.736, 24.443], [7.478, 9.491, 24.815], [6.282, 1.277, 14.778], [2.271, 4.239, 22.856], [3.457, 9.2, 20.676], [8.772, 7.737, 24.444], [9.921, 2.486, 24.865], [10.242, 0.737, 23.05], [9.426, 2.023, 17.311], [1.492, 3.95, 18.831], [4.668, 2.485, 24.868], [6.2, 5.968, 21.181], [4.157, 1.22, 20.249], [7.55, 0.748, 20.582], [7.478, 5.988, 24.817], [1.353, 0.61, 19.204], [1.024, 5.954, 21.253], [2.27, 7.737, 22.859], [0.858, 9.488, 23.34], [8.774, 0.737, 24.444], [5.124, 6.401, 14.206], [1.685, 2.094, 17.141], [4.718, 8.366, 16.881], [7.68, 3.292, 17.475], [2.602, 6.738, 15.129], [9.136, 0.191, 16.13], [6.602, 10.334, 13.744], [5.283, 9.265, 13.841], [8.038, 9.592, 14.443], [3.311, 1.782, 14.948], [6.249, 7.386, 18.984], [1.981, 0.963, 15.775], [9.022, 5.023, 17.202], [0.461, 0.803, 14.862], [10.21, 5.576, 16.003], [1.115, 4.468, 16.021], [6.857, 1.458, 18.801], [7.035, 5.596, 14.427], [6.397, 8.177, 17.291], [4.05, 3.969, 20.129], [9.33, 5.582, 14.462], [6.604, 3.792, 15.572], [3.778, 4.368, 15.215], [2.405, 7.808, 16.925], [0.229, 7.192, 16.436], [2.609, 9.899, 16.265]]}, "structure_after_r2SCAN": {"cell_angstrom": [10.5, 10.5, 30.0], "elements": "Si O O O O O O O O O Si O Si O O Si Si Si O O O O Si O O O O O Si O O Si O O O Si Si O O O O O O O O Si O Si O O Si Si Si O Si Si Si Si O O Si O O Si O O O Si O O Si O O O Hf Hf Hf O O Hf Hf O O O O Hf O O O Hf O O Hf O O O Hf O O Hf Hf Hf O Hf O O O O Hf O Hf O O O Hf Hf O O O O Hf O Hf O Hf O O O O Hf O O O O O O O Hf O O O O Hf Hf O O O Tb O Tb W O O O O W O O W O O Tb W O O O O Tb O O", "tags": "10111111100010110000100100100100111111000100100010111111100011001100011121121111111122221112121212122121122122222111212221212212122211211121122211111111111111111111111111", "positions_angstrom": [[6.756, 4.266, 11.584], [1.604, 3.578, 8.542], [8.997, 1.671, 9.454], [2.484, 2.96, 10.924], [7.58, 5.633, 12.021], [8.143, 9.694, 9.741], [7.001, 0.215, 11.934], [5.879, 4.628, 10.252], [5.53, 9.288, 10.346], [5.848, 6.997, 8.904], [1.526, 3.075, 7.008], [8.261, 9.441, 5.277], [9.261, 2.464, 10.817], [1.726, 1.472, 6.943], [9.81, 6.96, 11.882], [0.506, 7.98, 11.553], [8.939, 3.014, 5.924], [4.393, 4.19, 6.95], [9.164, 0.213, 7.4], [5.529, 4.785, 5.892], [3.971, 0.92, 10.366], [5.599, 0.946, 6.106], [9.341, 0.075, 5.783], [0.205, 9.424, 12.237], [7.541, 5.536, 7.462], [2.897, 3.779, 6.345], [4.359, 2.089, 12.669], [0.413, 10.182, 5.521], [8.28, 0.438, 8.721], [1.937, 7.45, 12.044], [4.138, 5.215, 8.183], [7.196, 8.347, 5.91], [10.364, 3.594, 10.531], [7.458, 8.157, 11.695], [0.889, 0.232, 10.045], [0.631, 0.38, 11.669], [1.448, 9.36, 9.357], [6.043, 3.986, 12.994], [1.435, 9.415, 7.761], [3.192, 10.084, 5.873], [8.231, 4.339, 5.22], [9.908, 1.427, 11.902], [5.116, 2.912, 7.646], [6.744, 0.899, 8.436], [8.357, 6.685, 9.676], [7.1, 5.345, 5.902], [7.702, 2.66, 6.947], [7.386, 6.855, 8.405], [2.951, 9.072, 9.88], [7.171, 6.848, 5.222], [1.408, 3.837, 10.118], [4.939, 5.77, 9.504], [3.252, 1.705, 11.602], [7.868, 3.13, 11.291], [4.255, 9.997, 9.683], [8.334, 6.859, 11.284], [7.014, 9.471, 10.876], [1.708, 10.411, 6.504], [7.702, 8.119, 7.439], [9.097, 1.572, 5.132], [3.524, 5.786, 14.422], [3.04, 5.299, 12.908], [4.488, 10.1, 8.102], [6.295, 1.896, 7.244], [0.529, 8.166, 9.929], [2.051, 0.826, 12.299], [5.653, 8.899, 5.927], [4.717, 10.113, 6.493], [10.487, 3.394, 6.434], [1.689, 5.359, 10.541], [2.7, 6.104, 11.563], [4.012, 6.395, 10.652], [4.415, 6.09, 24.966], [1.058, 8.114, 19.043], [4.973, 2.908, 14.44], [5.854, 9.593, 23.439], [5.024, 2.577, 19.522], [3.466, 5.859, 17.908], [6.998, 9.817, 17.074], [-0.087, 2.439, 19.107], [4.718, 5.829, 19.568], [8.859, 3.608, 19.7], [9.25, 0.996, 20.133], [6.298, 4.464, 19.2], [1.973, 6.092, 24.914], [0.603, 2.592, 23.434], [9.666, 9.591, 24.965], [4.739, 0.842, 23.148], [8.302, 9.164, 19.896], [10.181, 9.658, 19.334], [0.604, 9.531, 21.328], [9.988, 7.842, 23.151], [7.199, 7.827, 20.842], [4.74, 7.841, 23.152], [6.995, 7.11, 16.238], [9.989, 4.342, 23.15], [2.212, 0.535, 20.879], [1.973, 2.592, 24.907], [3.195, 6.406, 20.619], [8.519, 4.34, 24.542], [5.856, 2.591, 23.444], [1.952, 4.492, 20.821], [9.666, 6.091, 24.965], [1.861, 7.854, 20.849], [6.232, 9.633, 21.332], [4.739, 4.34, 23.151], [2.015, 0.839, 22.952], [6.373, 2.584, 21.266], [0.604, 6.092, 23.439], [1.973, 9.595, 24.912], [3.267, 4.339, 24.54], [7.224, 2.594, 24.921], [7.267, 4.337, 22.958], [9.967, 9.712, 17.424], [7.58, 4.566, 20.846], [2.734, 4.092, 17.226], [7.267, 0.847, 22.958], [4.319, 3.019, 17.688], [7.266, 7.841, 22.958], [4.414, 9.591, 24.963], [3.267, 0.84, 24.537], [0.991, 2.671, 21.189], [5.853, 6.09, 23.441], [8.454, 6.301, 20.767], [3.268, 7.84, 24.541], [7.224, 9.595, 24.912], [6.34, 1.327, 14.735], [2.017, 4.343, 22.953], [3.15, 9.329, 20.719], [8.518, 7.841, 24.541], [9.667, 2.59, 24.962], [9.988, 0.841, 23.147], [9.276, 2.122, 17.412], [1.373, 4.032, 18.908], [4.414, 2.589, 24.966], [5.931, 6.103, 21.275], [3.833, 1.382, 20.334], [7.362, 0.728, 20.679], [7.224, 6.092, 24.914], [1.082, 0.705, 19.233], [0.792, 6.037, 21.348], [2.016, 7.841, 22.957], [0.604, 9.592, 23.438], [8.52, 0.841, 24.542], [5.006, 6.351, 14.296], [1.682, 2.159, 17.155], [4.523, 8.408, 16.83], [7.466, 3.348, 17.592], [2.467, 6.676, 15.204], [8.966, 0.339, 16.117], [6.566, 10.354, 13.718], [5.221, 9.318, 13.827], [7.972, 9.574, 14.427], [3.417, 1.58, 15.042], [6.069, 7.512, 19.01], [1.958, 0.967, 15.868], [8.786, 5.065, 17.081], [0.423, 0.843, 14.967], [10.089, 5.607, 16.0], [0.952, 4.452, 16.094], [6.655, 1.496, 18.939], [6.963, 5.603, 14.505], [6.194, 8.268, 17.288], [3.897, 4.111, 20.29], [9.293, 5.677, 14.415], [6.446, 3.808, 15.622], [3.616, 4.294, 15.228], [2.253, 7.754, 17.061], [0.111, 7.195, 16.528], [2.326, 9.91, 16.575]]}, "notes_on_the_results": {"known_limit": "Where our DFT code holds a lanthanide's 4f shell in the core, it uses pslibrary's PAW files with an added f projector. That projector was set by agreement with VASP, so a repeat in VASP isn't wholly independent. "}, "run_times": ["melt and quench of 2 cells with the learned potential PET-MAD, 64 runs (170 atoms): 2,822 to 5,839 s each on 4 vCPUs (AMD EPYC, Intel Xeon).", "r²SCAN relaxation in our DFT code, 128 runs (170 atoms): 163 to 1,241 s each on 16 vCPUs (AMD EPYC, Intel Xeon).", "HSE06 single point in our DFT code, 3 runs (170 atoms): 606 to 1,069 s each on 16 vCPUs (AMD EPYC, Intel Xeon)."]}